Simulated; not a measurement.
{"series": "the reactions of one O vacancy (at O203, a vacancy of O) in a stack of SiO₂ on Si(001) (model 3), by the reagent", "what_changes": "the reagent", "about": "These values are gathered from the members' own records, and the series may have further members that aren't given here. A pair of members is compared in the methods that have both. The methods disagree on it if two put it in opposite orders, each by more than any stated margin, and it's otherwise too close to tell if one is within that margin. Signs are counted likewise. A percentage is null where the mean size is within the margin. Agreement between methods doesn't show that they're right.", "quantities": [{"quantity": "the barrier from the start, in eV", "methods_and_checks": [{"for": ["H that leaves"], "about": "Plane-wave PAW DFT, with waves that fade out about a cutoff of 510 eV and end at 561, the one k-point (¼, ¼, ¼) and 0.01 eV of Gaussian smearing. A learned potential proposed each route, and r²SCAN and HSE06 each relaxed its ends and its elastic band, unless a member's note says otherwise. The other hybrids are single points on HSE06's path, and the other functionals on r²SCAN's. Each member has its own lowest route, so the partner atoms can differ, as well as what the series changes. A route has a start and an end. Each is this route's own local minimum, with the reactants or the products side by side, and their lowest form can lie well under it. Against 10 measured activation energies of H₂'s reaction with dangling bonds and of the H's loss, with zero-point terms, HSE06 was 0.35 eV off on average (16% of their size). That missed our marks, but beat predicting no change between like cases. The others' mean misses were: HISS 0.36 eV (17%), r²SCAN 0.39 eV (18%). At the Si and Ge of a channel, its barriers counted from H₂ in the gas were on average 0.33 eV too low (21%), and its energies to free an H atom 0.48 eV too high (18%). Some of the measured barriers count from H₂ dissolved in the oxide, which could move that first error by 0.1 eV (6%) either way. Those are all in Si, SiGe, SiC or SiO₂, and no other material's, passivant's or step's energy was checked. On SiO₂ on Si(001) (model 3): The disorder of so small a cell leaves a built-in field of about 0.5 V/nm in the film, in HSE06, which shifts its levels with depth."}, {"for": ["H₂O", "NH₃"], "about": "Plane-wave PAW DFT, with waves that fade out about a cutoff of 510 eV and end at 561, the one k-point (¼, ¼, ¼) and 0.01 eV of Gaussian smearing. A learned potential proposed each route, and r²SCAN and HSE06 each relaxed its ends and its elastic band, unless a member's note says otherwise. The other hybrids are single points on HSE06's path, and the other functionals on r²SCAN's. Each member has its own lowest route, so the partner atoms can differ, as well as what the series changes. A route has a start and an end. Each is this route's own local minimum, with the reactants or the products side by side, and their lowest form can lie well under it. A site alone was relaxed once from the clean stack's structure, with no search for lower forms. Against 10 measured activation energies of H₂'s reaction with dangling bonds and of the H's loss, with zero-point terms, HSE06 was 0.35 eV off on average (16% of their size). That missed our marks, but beat predicting no change between like cases. The others' mean misses were: HISS 0.36 eV (17%), r²SCAN 0.39 eV (18%). At the Si and Ge of a channel, its barriers counted from H₂ in the gas were on average 0.33 eV too low (21%), and its energies to free an H atom 0.48 eV too high (18%). Some of the measured barriers count from H₂ dissolved in the oxide, which could move that first error by 0.1 eV (6%) either way. Those are all in Si, SiGe, SiC or SiO₂, and no other material's, passivant's or step's energy was checked. On SiO₂ on Si(001) (model 3): The disorder of so small a cell leaves a built-in field of about 0.5 V/nm in the film, in HSE06, which shifts its levels with depth."}], "members": [{"member": "H that leaves", "note": "The step is Si–H–Si → Si–Si + H on a nearby anion, in a cell of charge +1. In HSE06 the path passes a well of at least 0.69 eV, so it is more than one step, and only one of its tops was climbed. In r²SCAN the path passes a well of at least 0.77 eV, so it is more than one step, and only one of its tops was climbed.", "HSE06": 1.86, "HISS": 2.09, "r²SCAN": 1.87}, {"member": "H₂O", "note": "The step is Si–Si + H₂O → Si–OH + H–Si.", "HSE06": 1.73, "HISS": 1.89, "r²SCAN": 1.75, "r²SCAN+rVV10": 1.74, "RPBE": 1.7}, {"member": "NH₃", "note": "The step is Si–Si + NH₃ → Si–NH₂ + H–Si. In HSE06 and r²SCAN the step between the relaxed ends differs from its name, as Si126–N209 also breaks and Si98–N209 also forms. In HSE06 an atom over 5 Å away moves by over 0.4 Å between the ends, so the energies may include a change in the stack itself.", "HSE06": 1.68, "HISS": 1.69, "r²SCAN": 1.65, "r²SCAN+rVV10": 1.64, "RPBE": 1.9}], "agreement": {"margin": 0.05, "all methods": {"on_each_member's_sign": {"agree": 3, "disagree": 0}, "on_each_pair's_order": {"agree": 2, "disagree": 1}}, "HISS against HSE06": {"on_each_member's_sign": {"agree": 3, "disagree": 0}, "on_each_pair's_order": {"agree": 2, "disagree": 0, "too_close_to_tell": 1}, "mean_difference": 0.133, "mean_absolute_difference_as_percent_of_the_mean_size": 7.6, "mean_absolute_difference_in_changes_between_members_as_percent_of_their_mean_size": 122.2}, "r²SCAN against HSE06": {"on_each_member's_sign": {"agree": 3, "disagree": 0}, "on_each_pair's_order": {"agree": 2, "disagree": 0, "too_close_to_tell": 1}, "mean_difference": 0.0, "mean_absolute_difference_as_percent_of_the_mean_size": 1.1, "mean_absolute_difference_in_changes_between_members_as_percent_of_their_mean_size": 27.8}, "r²SCAN+rVV10 against HSE06": {"on_each_member's_sign": {"agree": 2, "disagree": 0}, "on_each_pair's_order": {"agree": 0, "disagree": 0, "too_close_to_tell": 1}, "mean_difference": -0.015, "mean_absolute_difference_as_percent_of_the_mean_size": 1.5, "mean_absolute_difference_in_changes_between_members_as_percent_of_their_mean_size": 100.0}, "RPBE against HSE06": {"on_each_member's_sign": {"agree": 2, "disagree": 0}, "on_each_pair's_order": {"agree": 0, "disagree": 0, "too_close_to_tell": 1}, "mean_difference": 0.095, "mean_absolute_difference_as_percent_of_the_mean_size": 7.3, "mean_absolute_difference_in_changes_between_members_as_percent_of_their_mean_size": 500.0}}}, {"quantity": "the reverse barrier, in eV", "methods_and_checks": [{"for": ["H that leaves"], "about": "Plane-wave PAW DFT, with waves that fade out about a cutoff of 510 eV and end at 561, the one k-point (¼, ¼, ¼) and 0.01 eV of Gaussian smearing. A learned potential proposed each route, and r²SCAN and HSE06 each relaxed its ends and its elastic band, unless a member's note says otherwise. The other hybrids are single points on HSE06's path, and the other functionals on r²SCAN's. Each member has its own lowest route, so the partner atoms can differ, as well as what the series changes. A route has a start and an end. Each is this route's own local minimum, with the reactants or the products side by side, and their lowest form can lie well under it. Against 10 measured activation energies of H₂'s reaction with dangling bonds and of the H's loss, with zero-point terms, HSE06 was 0.35 eV off on average (16% of their size). That missed our marks, but beat predicting no change between like cases. The others' mean misses were: HISS 0.36 eV (17%), r²SCAN 0.39 eV (18%). At the Si and Ge of a channel, its barriers counted from H₂ in the gas were on average 0.33 eV too low (21%), and its energies to free an H atom 0.48 eV too high (18%). Some of the measured barriers count from H₂ dissolved in the oxide, which could move that first error by 0.1 eV (6%) either way. Those are all in Si, SiGe, SiC or SiO₂, and no other material's, passivant's or step's energy was checked. On SiO₂ on Si(001) (model 3): The disorder of so small a cell leaves a built-in field of about 0.5 V/nm in the film, in HSE06, which shifts its levels with depth."}, {"for": ["H₂O", "NH₃"], "about": "Plane-wave PAW DFT, with waves that fade out about a cutoff of 510 eV and end at 561, the one k-point (¼, ¼, ¼) and 0.01 eV of Gaussian smearing. A learned potential proposed each route, and r²SCAN and HSE06 each relaxed its ends and its elastic band, unless a member's note says otherwise. The other hybrids are single points on HSE06's path, and the other functionals on r²SCAN's. Each member has its own lowest route, so the partner atoms can differ, as well as what the series changes. A route has a start and an end. Each is this route's own local minimum, with the reactants or the products side by side, and their lowest form can lie well under it. A site alone was relaxed once from the clean stack's structure, with no search for lower forms. Against 10 measured activation energies of H₂'s reaction with dangling bonds and of the H's loss, with zero-point terms, HSE06 was 0.35 eV off on average (16% of their size). That missed our marks, but beat predicting no change between like cases. The others' mean misses were: HISS 0.36 eV (17%), r²SCAN 0.39 eV (18%). At the Si and Ge of a channel, its barriers counted from H₂ in the gas were on average 0.33 eV too low (21%), and its energies to free an H atom 0.48 eV too high (18%). Some of the measured barriers count from H₂ dissolved in the oxide, which could move that first error by 0.1 eV (6%) either way. Those are all in Si, SiGe, SiC or SiO₂, and no other material's, passivant's or step's energy was checked. On SiO₂ on Si(001) (model 3): The disorder of so small a cell leaves a built-in field of about 0.5 V/nm in the film, in HSE06, which shifts its levels with depth."}], "members": [{"member": "H that leaves", "note": "The step is Si–H–Si → Si–Si + H on a nearby anion, in a cell of charge +1. In HSE06 the path passes a well of at least 0.69 eV, so it is more than one step, and only one of its tops was climbed. In r²SCAN the path passes a well of at least 0.77 eV, so it is more than one step, and only one of its tops was climbed.", "HSE06": 1.18, "HISS": 1.31, "r²SCAN": 1.07}, {"member": "H₂O", "note": "The step is Si–Si + H₂O → Si–OH + H–Si.", "HSE06": 2.42, "HISS": 2.7, "r²SCAN": 2.42, "r²SCAN+rVV10": 2.39, "RPBE": 2.17}, {"member": "NH₃", "note": "The step is Si–Si + NH₃ → Si–NH₂ + H–Si. In HSE06 and r²SCAN the step between the relaxed ends differs from its name, as Si126–N209 also breaks and Si98–N209 also forms. In HSE06 an atom over 5 Å away moves by over 0.4 Å between the ends, so the energies may include a change in the stack itself.", "HSE06": 2.02, "HISS": 2.16, "r²SCAN": 2.01, "r²SCAN+rVV10": 1.99, "RPBE": 1.93}], "agreement": {"margin": 0.05, "all methods": {"on_each_member's_sign": {"agree": 3, "disagree": 0}, "on_each_pair's_order": {"agree": 3, "disagree": 0}}, "HISS against HSE06": {"on_each_member's_sign": {"agree": 3, "disagree": 0}, "on_each_pair's_order": {"agree": 3, "disagree": 0}, "mean_difference": 0.183, "mean_absolute_difference_as_percent_of_the_mean_size": 9.8, "mean_absolute_difference_in_changes_between_members_as_percent_of_their_mean_size": 12.1}, "r²SCAN against HSE06": {"on_each_member's_sign": {"agree": 3, "disagree": 0}, "on_each_pair's_order": {"agree": 3, "disagree": 0}, "mean_difference": -0.04, "mean_absolute_difference_as_percent_of_the_mean_size": 2.1, "mean_absolute_difference_in_changes_between_members_as_percent_of_their_mean_size": 8.9}, "r²SCAN+rVV10 against HSE06": {"on_each_member's_sign": {"agree": 2, "disagree": 0}, "on_each_pair's_order": {"agree": 1, "disagree": 0}, "mean_difference": -0.03, "mean_absolute_difference_as_percent_of_the_mean_size": 1.4, "mean_absolute_difference_in_changes_between_members_as_percent_of_their_mean_size": 0.0}, "RPBE against HSE06": {"on_each_member's_sign": {"agree": 2, "disagree": 0}, "on_each_pair's_order": {"agree": 1, "disagree": 0}, "mean_difference": -0.17, "mean_absolute_difference_as_percent_of_the_mean_size": 7.7, "mean_absolute_difference_in_changes_between_members_as_percent_of_their_mean_size": 40.0}}}, {"quantity": "the reaction energy, in eV", "methods_and_checks": [{"for": ["H that leaves"], "about": "Plane-wave PAW DFT, with waves that fade out about a cutoff of 510 eV and end at 561, the one k-point (¼, ¼, ¼) and 0.01 eV of Gaussian smearing. A learned potential proposed each route, and r²SCAN and HSE06 each relaxed its ends and its elastic band, unless a member's note says otherwise. The other hybrids are single points on HSE06's path, and the other functionals on r²SCAN's. Each member has its own lowest route, so the partner atoms can differ, as well as what the series changes. A route has a start and an end. Each is this route's own local minimum, with the reactants or the products side by side, and their lowest form can lie well under it. Against 10 measured activation energies of H₂'s reaction with dangling bonds and of the H's loss, with zero-point terms, HSE06 was 0.35 eV off on average (16% of their size). That missed our marks, but beat predicting no change between like cases. The others' mean misses were: HISS 0.36 eV (17%), r²SCAN 0.39 eV (18%). At the Si and Ge of a channel, its barriers counted from H₂ in the gas were on average 0.33 eV too low (21%), and its energies to free an H atom 0.48 eV too high (18%). Some of the measured barriers count from H₂ dissolved in the oxide, which could move that first error by 0.1 eV (6%) either way. Those are all in Si, SiGe, SiC or SiO₂, and no other material's, passivant's or step's energy was checked. On SiO₂ on Si(001) (model 3): The disorder of so small a cell leaves a built-in field of about 0.5 V/nm in the film, in HSE06, which shifts its levels with depth."}, {"for": ["H₂O", "NH₃"], "about": "Plane-wave PAW DFT, with waves that fade out about a cutoff of 510 eV and end at 561, the one k-point (¼, ¼, ¼) and 0.01 eV of Gaussian smearing. A learned potential proposed each route, and r²SCAN and HSE06 each relaxed its ends and its elastic band, unless a member's note says otherwise. The other hybrids are single points on HSE06's path, and the other functionals on r²SCAN's. Each member has its own lowest route, so the partner atoms can differ, as well as what the series changes. A route has a start and an end. Each is this route's own local minimum, with the reactants or the products side by side, and their lowest form can lie well under it. A site alone was relaxed once from the clean stack's structure, with no search for lower forms. Against 10 measured activation energies of H₂'s reaction with dangling bonds and of the H's loss, with zero-point terms, HSE06 was 0.35 eV off on average (16% of their size). That missed our marks, but beat predicting no change between like cases. The others' mean misses were: HISS 0.36 eV (17%), r²SCAN 0.39 eV (18%). At the Si and Ge of a channel, its barriers counted from H₂ in the gas were on average 0.33 eV too low (21%), and its energies to free an H atom 0.48 eV too high (18%). Some of the measured barriers count from H₂ dissolved in the oxide, which could move that first error by 0.1 eV (6%) either way. Those are all in Si, SiGe, SiC or SiO₂, and no other material's, passivant's or step's energy was checked. On SiO₂ on Si(001) (model 3): The disorder of so small a cell leaves a built-in field of about 0.5 V/nm in the film, in HSE06, which shifts its levels with depth."}], "members": [{"member": "H that leaves", "note": "The step is Si–H–Si → Si–Si + H on a nearby anion, in a cell of charge +1. In HSE06 the path passes a well of at least 0.69 eV, so it is more than one step, and only one of its tops was climbed. In r²SCAN the path passes a well of at least 0.77 eV, so it is more than one step, and only one of its tops was climbed.", "HSE06": 0.68, "HISS": 0.78, "r²SCAN": 0.8}, {"member": "H₂O", "note": "The step is Si–Si + H₂O → Si–OH + H–Si.", "HSE06": -0.68, "HISS": -0.81, "r²SCAN": -0.67, "r²SCAN+rVV10": -0.64, "RPBE": -0.47}, {"member": "NH₃", "note": "The step is Si–Si + NH₃ → Si–NH₂ + H–Si. In HSE06 and r²SCAN the step between the relaxed ends differs from its name, as Si126–N209 also breaks and Si98–N209 also forms. In HSE06 an atom over 5 Å away moves by over 0.4 Å between the ends, so the energies may include a change in the stack itself.", "HSE06": -0.34, "HISS": -0.47, "r²SCAN": -0.36, "r²SCAN+rVV10": -0.35, "RPBE": -0.03}], "agreement": {"margin": 0.05, "all methods": {"on_each_member's_sign": {"agree": 2, "disagree": 0, "too_close_to_tell": 1}, "on_each_pair's_order": {"agree": 3, "disagree": 0}}, "HISS against HSE06": {"on_each_member's_sign": {"agree": 3, "disagree": 0}, "on_each_pair's_order": {"agree": 3, "disagree": 0}, "mean_difference": -0.0533, "mean_absolute_difference_as_percent_of_the_mean_size": 21.2, "mean_absolute_difference_in_changes_between_members_as_percent_of_their_mean_size": 16.9}, "r²SCAN against HSE06": {"on_each_member's_sign": {"agree": 3, "disagree": 0}, "on_each_pair's_order": {"agree": 3, "disagree": 0}, "mean_difference": 0.0367, "mean_absolute_difference_as_percent_of_the_mean_size": 8.8, "mean_absolute_difference_in_changes_between_members_as_percent_of_their_mean_size": 10.3}, "r²SCAN+rVV10 against HSE06": {"on_each_member's_sign": {"agree": 2, "disagree": 0}, "on_each_pair's_order": {"agree": 1, "disagree": 0}, "mean_difference": 0.015, "mean_absolute_difference_as_percent_of_the_mean_size": 4.9, "mean_absolute_difference_in_changes_between_members_as_percent_of_their_mean_size": 14.7}, "RPBE against HSE06": {"on_each_member's_sign": {"agree": 1, "disagree": 0, "too_close_to_tell": 1}, "on_each_pair's_order": {"agree": 1, "disagree": 0}, "mean_difference": 0.26, "mean_absolute_difference_as_percent_of_the_mean_size": 51.0, "mean_absolute_difference_in_changes_between_members_as_percent_of_their_mean_size": 29.4}}}, {"quantity": "the top's height over the separated reactants, with the site neutral, any molecule in the gas and any carrier at the band edge of Si, in eV", "methods_and_checks": ["Plane-wave PAW DFT, with waves that fade out about a cutoff of 510 eV and end at 561, the one k-point (¼, ¼, ¼) and 0.01 eV of Gaussian smearing. A learned potential proposed each route, and r²SCAN and HSE06 each relaxed its ends and its elastic band, unless a member's note says otherwise. The other hybrids are single points on HSE06's path, and the other functionals on r²SCAN's. Each member has its own lowest route, so the partner atoms can differ, as well as what the series changes. A route has a start and an end. Each is this route's own local minimum, with the reactants or the products side by side, and their lowest form can lie well under it. A site alone was relaxed once from the clean stack's structure, with no search for lower forms. Against 10 measured activation energies of H₂'s reaction with dangling bonds and of the H's loss, with zero-point terms, HSE06 was 0.35 eV off on average (16% of their size). That missed our marks, but beat predicting no change between like cases. The others' mean misses were: HISS 0.36 eV (17%), r²SCAN 0.39 eV (18%). At the Si and Ge of a channel, its barriers counted from H₂ in the gas were on average 0.33 eV too low (21%), and its energies to free an H atom 0.48 eV too high (18%). Some of the measured barriers count from H₂ dissolved in the oxide, which could move that first error by 0.1 eV (6%) either way. Those are all in Si, SiGe, SiC or SiO₂, and no other material's, passivant's or step's energy was checked. On SiO₂ on Si(001) (model 3): The disorder of so small a cell leaves a built-in field of about 0.5 V/nm in the film, in HSE06, which shifts its levels with depth."], "members": [{"member": "H₂O", "note": "The step is Si–Si + H₂O → Si–OH + H–Si.", "HSE06": 2.11, "HISS": 2.17, "r²SCAN": 1.87, "r²SCAN+rVV10": 1.66, "RPBE": 2.64}, {"member": "NH₃", "note": "The step is Si–Si + NH₃ → Si–NH₂ + H–Si. In HSE06 and r²SCAN the step between the relaxed ends differs from its name, as Si126–N209 also breaks and Si98–N209 also forms. In HSE06 an atom over 5 Å away moves by over 0.4 Å between the ends, so the energies may include a change in the stack itself.", "HSE06": 2.17, "HISS": 2.16, "r²SCAN": 1.97, "r²SCAN+rVV10": 1.71, "RPBE": 2.87}], "agreement": {"margin": 0.05, "all methods": {"on_each_member's_sign": {"agree": 2, "disagree": 0}, "on_each_pair's_order": {"agree": 0, "disagree": 0, "too_close_to_tell": 1}}, "HISS against HSE06": {"on_each_member's_sign": {"agree": 2, "disagree": 0}, "on_each_pair's_order": {"agree": 0, "disagree": 0, "too_close_to_tell": 1}, "mean_difference": 0.025, "mean_absolute_difference_as_percent_of_the_mean_size": 1.6, "mean_absolute_difference_in_changes_between_members_as_percent_of_their_mean_size": 116.7}, "r²SCAN against HSE06": {"on_each_member's_sign": {"agree": 2, "disagree": 0}, "on_each_pair's_order": {"agree": 1, "disagree": 0}, "mean_difference": -0.22, "mean_absolute_difference_as_percent_of_the_mean_size": 10.3, "mean_absolute_difference_in_changes_between_members_as_percent_of_their_mean_size": 66.7}, "r²SCAN+rVV10 against HSE06": {"on_each_member's_sign": {"agree": 2, "disagree": 0}, "on_each_pair's_order": {"agree": 0, "disagree": 0, "too_close_to_tell": 1}, "mean_difference": -0.455, "mean_absolute_difference_as_percent_of_the_mean_size": 21.3, "mean_absolute_difference_in_changes_between_members_as_percent_of_their_mean_size": 16.7}, "RPBE against HSE06": {"on_each_member's_sign": {"agree": 2, "disagree": 0}, "on_each_pair's_order": {"agree": 1, "disagree": 0}, "mean_difference": 0.615, "mean_absolute_difference_as_percent_of_the_mean_size": 28.7, "mean_absolute_difference_in_changes_between_members_as_percent_of_their_mean_size": 283.3}}}]}